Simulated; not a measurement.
{"series": "Loss of OH from Ge(OH)Z3 as a radical, in the gas", "what_changes": "the ligand Z, which stays", "about": "These values are gathered from the members' own records, and the series may have further members that aren't given here. A pair of members is compared in the methods that have both. The methods disagree on it if two put it in opposite orders, each by more than any stated margin, and it's otherwise too close to tell if one is within that margin. Signs are counted likewise. A percentage is null where the mean size is within the margin. Agreement between methods doesn't show that they're right.", "quantities": [{"quantity": "the reaction's enthalpy at 298 K, in kJ/mol", "methods_and_checks": ["Single points, in Gaussian bases, on PBE0-D3(BJ) structures, with shared vibrational and spin–orbit terms. CCSD(T) is in a triple-zeta basis, with MP2's correction to quadruple zeta. A member may never have been made. The check that follows covers only the members that are marked as within it. On 36 measured main-group bond enthalpies (nearly all to H, halogens or alkyls, and none of them to Ga or In), ωB97M-V is off by a mean of 10 kJ/mol (3.1%), and passes the marks that were set beforehand."], "members": [{"member": "GeH3(OH) (Z = H)", "ωB97M-V": 411.1, "PBE0-D3(BJ)": 401.8, "r²SCAN-D4": 399.0, "ωB97M(2)": 420.5, "CCSD(T)": 416.5}, {"member": "GeMe3(OH) (Z = Me)", "ωB97M-V": 443.1, "PBE0-D3(BJ)": 430.4, "r²SCAN-D4": 429.7, "ωB97M(2)": 451.8, "CCSD(T)": 448.9}, {"member": "GeF3(OH) (Z = F)", "ωB97M-V": 424.9, "PBE0-D3(BJ)": 416.6, "r²SCAN-D4": 413.9, "ωB97M(2)": 436.9, "CCSD(T)": 444.9}, {"member": "GeCl3(OH) (Z = Cl)", "ωB97M-V": 402.5, "PBE0-D3(BJ)": 389.9, "r²SCAN-D4": 388.0, "ωB97M(2)": 416.6, "CCSD(T)": 415.7}, {"member": "Ge(NMe2)3(OH) (Z = NMe2, dimethylamido)", "ωB97M-V": 428.3, "PBE0-D3(BJ)": 409.1, "r²SCAN-D4": 396.9, "ωB97M(2)": 435.3, "CCSD(T)": 435.3}, {"member": "Ge(OH)4 (Z = OH, hydroxo)", "ωB97M-V": 434.2, "PBE0-D3(BJ)": 422.8, "r²SCAN-D4": 417.8, "ωB97M(2)": 445.3, "CCSD(T)": 450.0}], "agreement": {"margin": 4.0, "all methods": {"on_each_member's_sign": {"agree": 6, "disagree": 0}, "on_each_pair's_order": {"agree": 9, "disagree": 0, "too_close_to_tell": 6}}, "PBE0-D3(BJ) against ωB97M-V": {"on_each_member's_sign": {"agree": 6, "disagree": 0}, "on_each_pair's_order": {"agree": 14, "disagree": 0, "too_close_to_tell": 1}, "mean_difference": -12.2, "mean_absolute_difference_as_percent_of_the_mean_size": 2.9, "mean_absolute_difference_in_changes_between_members_as_percent_of_their_mean_size": 23.9}, "r²SCAN-D4 against ωB97M-V": {"on_each_member's_sign": {"agree": 6, "disagree": 0}, "on_each_pair's_order": {"agree": 12, "disagree": 0, "too_close_to_tell": 3}, "mean_difference": -16.5, "mean_absolute_difference_as_percent_of_the_mean_size": 3.9, "mean_absolute_difference_in_changes_between_members_as_percent_of_their_mean_size": 42.1}, "ωB97M(2) against ωB97M-V": {"on_each_member's_sign": {"agree": 6, "disagree": 0}, "on_each_pair's_order": {"agree": 13, "disagree": 0, "too_close_to_tell": 2}, "mean_difference": 10.4, "mean_absolute_difference_as_percent_of_the_mean_size": 2.4, "mean_absolute_difference_in_changes_between_members_as_percent_of_their_mean_size": 17.1}, "CCSD(T) against ωB97M-V": {"on_each_member's_sign": {"agree": 6, "disagree": 0}, "on_each_pair's_order": {"agree": 11, "disagree": 0, "too_close_to_tell": 4}, "mean_difference": 11.2, "mean_absolute_difference_as_percent_of_the_mean_size": 2.6, "mean_absolute_difference_in_changes_between_members_as_percent_of_their_mean_size": 39.6}}}, {"quantity": "the length of the bond that breaks, in Å", "methods_and_checks": ["Relaxed in PBE0-D3(BJ), in the DFT code. On 33 measured gas-phase bond lengths, PBE0-D3(BJ) is off by a mean of 0.009 Å (0.5%), and passes the marks that were set beforehand."], "members": [{"member": "GeH3(OH) (Z = H)", "PBE0-D3(BJ)": 1.78}, {"member": "GeMe3(OH) (Z = Me)", "PBE0-D3(BJ)": 1.794}, {"member": "GeF3(OH) (Z = F)", "PBE0-D3(BJ)": 1.723}, {"member": "GeCl3(OH) (Z = Cl)", "PBE0-D3(BJ)": 1.742}, {"member": "Ge(NMe2)3(OH) (Z = NMe2, dimethylamido)", "PBE0-D3(BJ)": 1.78}, {"member": "Ge(OH)4 (Z = OH, hydroxo)", "PBE0-D3(BJ)": 1.75}]}]}